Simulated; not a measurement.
{"formula": "Mg6GeO8", "space_group": "Fm-3m", "property": "phonon spectrum", "method": {"name": "harmonic phonons by finite displacements in r²SCAN", "program": "The DFT code for the forces and phonopy 4.13 for the interpolation, with our own scripts for the force constants and sums", "known_error": "In our tests of r²SCAN on insulators without moments, the highest optical frequency at Γ, without any longitudinal shift, was typically 1.3% from the measured one (91 crystals) and the entropy at 298 K 1.2% (62), with nine in ten within about 6 and 4%, but one soft polar mode was 30% too low."}, "notes": ["The force constants are from frozen waves at 6 distinct wavevectors, on a superlattice that is at least 16 Å across.", "The LO–TO splitting is from Born charges and ε∞ found by perturbation theory with r²SCAN.", "The optical frequencies at Γ are without the shift of the longitudinal modes.", "The sums over the modes are given whether or not the crystal survives to each temperature, and leave out anharmonicity and thermal expansion.", "An instability between the calculated wavevectors could be missed, as could a weak one to a uniform strain.", "The Debye temperature is that of a Debye spectrum with the same mean frequency, and can lie far from the usual one, which rests on the sound waves.", "The dispersion's lines are in the reciprocal axes of the conventional cell, and run from Γ up to the wave that doubles the primitive cell. A point with * is interpolated, which is least sure for the lowest branches, and can make a real mode imaginary. At ζ = 0 the longitudinal modes have their shift for that direction.", "The remaining notes are on the crystal's structure and ground state.", "The gap in r²SCAN is typically 20 to 30% too narrow, by our tests."], "structure": {"cell": {"a": 8.386}, "sites": [["Mg", "24d", 0, 0.25, 0.25], ["Ge", "4a", 0, 0, 0], ["O", "8c", 0.25, 0.25, 0.25], ["O", "24e", 0.2274, 0, 0]], "relaxed_in": "r²SCAN", "starting_structure": "a calculated one from the Alexandria database"}, "values": {"has_imaginary_modes": false, "highest_frequency_cm-1": 721, "optical_frequencies_at_gamma_cm-1": [211, 211, 211, 240, 240, 240, 288, 288, 307, 307, 307, 360, 360, 360, 383, 383, 383, 390, 390, 390, 418, 418, 418, 438, 438, 458, 458, 458, 465, 465, 465, 551, 551, 551, 562, 586, 586, 586, 596, 596, 596, 630], "highest_longitudinal_frequency_at_gamma_cm-1": 721, "frequencies_at_zone_boundary_cm-1": {"L": [136, 136, 206, 206, 206, 231, 231, 237, 288, 305, 317, 317, 339, 339, 348, 348, 366, 385, 388, 388, 395, 395, 425, 425, 436, 436, 444, 450, 455, 457, 457, 458, 491, 491, 501, 529, 529, 577, 577, 582, 582, 591, 615, 673, 700], "X": [184, 184, 187, 187, 220, 237, 269, 269, 278, 307, 313, 313, 332, 343, 357, 370, 378, 378, 384, 384, 387, 387, 402, 402, 410, 440, 444, 459, 461, 461, 470, 470, 470, 504, 544, 548, 548, 561, 561, 596, 596, 611, 625, 625, 653]}, "dispersion_cm-1": {"(ζ, 0, 0)": {"ζ = 0": [0, 0, 0, 211, 211, 211, 240, 240, 240, 288, 288, 307, 307, 307, 360, 360, 360, 383, 383, 390, 390, 390, 391, 418, 418, 438, 438, 455, 458, 458, 465, 465, 465, 536, 551, 551, 562, 584, 586, 586, 596, 596, 596, 630, 721], "ζ = 1/2": [109, 109, 157, 217, 217, 217, 241, 241, 264, 283, 303, 317, 317, 324, 366, 372, 372, 377, 380, 380, 391, 391, 421, 421, 428, 435, 438, 454, 454, 465, 469, 469, 498, 500, 520, 529, 529, 576, 576, 588, 606, 606, 614, 636, 697], "ζ = 1": [184, 184, 187, 187, 220, 237, 269, 269, 278, 307, 313, 313, 332, 343, 357, 370, 378, 378, 384, 384, 387, 387, 402, 402, 410, 440, 444, 459, 461, 461, 470, 470, 470, 504, 544, 548, 548, 561, 561, 596, 596, 611, 625, 625, 653]}, "(ζ, ζ, 0)": {"ζ = 0": [0, 0, 0, 211, 211, 211, 240, 240, 240, 288, 288, 307, 307, 307, 360, 360, 360, 383, 383, 390, 390, 390, 391, 418, 418, 438, 438, 455, 458, 458, 465, 465, 465, 536, 551, 551, 562, 584, 586, 586, 596, 596, 596, 630, 721], "ζ = 1/2": [129, 158, 200, 206, 214, 232, 238, 243, 270, 292, 300, 312, 341, 344, 352, 354, 384, 384, 385, 397, 400, 405, 410, 413, 425, 431, 431, 448, 450, 461, 473, 474, 478, 500, 524, 525, 532, 569, 574, 578, 582, 599, 637, 649, 693], "ζ = 1": [184, 184, 187, 187, 220, 237, 269, 269, 278, 307, 313, 313, 332, 343, 357, 370, 378, 378, 384, 384, 387, 387, 402, 402, 410, 440, 444, 459, 461, 461, 470, 470, 470, 504, 544, 548, 548, 561, 561, 596, 596, 611, 625, 625, 653]}, "(ζ, ζ, ζ)": {"ζ = 0": [0, 0, 0, 211, 211, 211, 240, 240, 240, 288, 288, 307, 307, 307, 360, 360, 360, 383, 383, 390, 390, 390, 391, 418, 418, 438, 438, 455, 458, 458, 465, 465, 465, 536, 551, 551, 562, 584, 586, 586, 596, 596, 596, 630, 721], "ζ = 1/4*": [85, 85, 152, 208, 218, 218, 235, 235, 258, 293, 293, 306, 324, 324, 366, 366, 372, 375, 375, 396, 396, 399, 414, 416, 416, 442, 442, 442, 458, 462, 462, 479, 479, 503, 526, 533, 533, 579, 579, 585, 594, 594, 619, 645, 716], "ζ = 1/2": [136, 136, 206, 206, 206, 231, 231, 237, 288, 305, 317, 317, 339, 339, 348, 348, 366, 385, 388, 388, 395, 395, 425, 425, 436, 436, 444, 450, 455, 457, 457, 458, 491, 491, 501, 529, 529, 577, 577, 582, 582, 591, 615, 673, 700]}}, "density_of_states": {"bin_width_cm-1": 40, "percent_of_modes": [0, 0, 1, 2, 2, 10, 3, 8, 7, 14, 11, 14, 4, 6, 9, 4, 3, 1, 0]}, "mean_frequency_cm-1": 409, "mean_frequency_by_element_cm-1": {"Mg": 344, "Ge": 298, "O": 471}, "debye_temperature_of_the_mean_frequency_K": 784, "widest_gap_cm-1": 0, "zero_point_energy_meV_per_atom": 76.0, "vibrational_free_energy_meV_per_atom": {"50 K": 76, "100 K": 76, "200 K": 71, "298 K": 60, "600 K": -7, "1000 K": -151}, "vibrational_entropy_J_per_K_mol_atoms": {"50 K": 0.2, "100 K": 1.6, "200 K": 7.4, "298 K": 13.6, "600 K": 28.2, "1000 K": 40.3}, "isochoric_heat_capacity_J_per_K_mol_atoms": {"50 K": 0.7, "100 K": 4.2, "200 K": 13.0, "298 K": 18.0, "600 K": 22.9, "1000 K": 24.2}, "isochoric_specific_heat_at_298_K_J_per_g_K": 0.781, "mean_on_site_force_constant_N_per_m": {"Mg": 187, "Ge": 483, "O": 222}, "rms_displacement_along_one_axis_at_298_K_Å": {"Mg": 0.066, "Ge": 0.051, "O": 0.063}, "rms_displacement_along_one_axis_at_0_K_Å": {"Mg": 0.048, "Ge": 0.032, "O": 0.05}}, "ground_state": {"method": "r²SCAN", "program": "dft", "energy_above_hull_meV_per_atom": 11, "magnetic_order": "none"}, "notes_on_the_results": {"notes": ["The zone's boundary is listed only where a wave doubles the cell. The softest mode there has 35% of its kinetic energy on Mg, 34% on Ge and 30% on O, and moves the atoms mostly across the wavevector.", "The spectrum has no gap wider than 6 cm⁻¹."]}, "run_times": {"this_property": ["r²SCAN single point, 18 runs: from 5 s (15 atoms, 4×4×4 k-mesh) to 32 s (30 atoms, 32 k-points) on 4 vCPUs, summing to 6.8 min.", "r²SCAN single point, 16 runs (60 atoms, 16 k-points): 13 to 65 s each on 16 vCPUs, summing to 5.4 min.", "r²SCAN DFPT permittivity and Born charges with their ground state (15 atoms, 4×4×4 k-mesh, further k-points of its own for the field's response): 17 s on 4 vCPUs (Intel Xeon).", "phonopy, phonon spectrum and thermal properties from given force constants (15 atoms): 5 s on 4 vCPUs (AMD EPYC).", "phonopy, phonon density of states from given force constants (15 atoms): 3 s on 4 vCPUs (AMD EPYC).", "phonopy, phonon dispersion from given force constants (15 atoms): 2 s on 4 vCPUs (AMD EPYC).", "Together these used 1.9 vCPU-hours."]}}